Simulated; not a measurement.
{"step": "MoCp(CO)2(NO)* → Mo(CO)2(NO)* + (Cp)*", "covered_by": "(Cp)*, 3 in the cell, or 1.8 a nm²", "abbreviations": {"Cp": "cyclopentadienyl, C5H5"}, "face": "Mo(321)", "about": "Part of a network of reactions for the thermal atomic layer deposition of Mo on itself. The slab was cut from the crystal at rev-vdW-DF2's lattice (a = 3.149 Å), and is 8.2 Å thick, with its lowest 45% of atoms held. It has narrow (110) terraces, between close-packed steps. In rev-vdW-DF2's tests of this slab with Cl, CO and an adatom, a finer k-mesh than the energies' moved an energy of adsorption by up to 0.02 eV (0.9%), a wider cell (where the site was the same) by 0.010 eV (0.5%), and more held layers by 0.007 eV (0.4%), where the percentages are of those energies' mean size.", "method": "Plane-wave PAW DFT in our DFT code. rev-vdW-DF2 made the structures and vibrations, from starts that learned potentials proposed, and r²SCAN+rVV10, optB88-vdW and RPBE are single points on those structures. optB88-vdW is close kin to rev-vdW-DF2, so their agreement shows little. RPBE has no dispersion, so it binds large fragments too weakly, to the slab and to each other. A star marks what is adsorbed. Energies are electronic, with no zero-point energy unless they say so. PET-MAD ran with D3 dispersion. The slab is Mo99, with its lowest 45 atoms held, in a cell of 1.67 nm² by 25 Å, with a dipole correction. Its k-mesh is 2×2 shifted for structures and 2×2 shifted for energies, which are extrapolated from a Gaussian smearing of 0.2 eV. Each energy had a search for lower electronic states. rev-vdW-DF2's also tested for a magnet, and the other methods have spin only where it found one. In a bond or a structure the slab's atoms are marked (s) and the layer's (l), and z is from the slab's highest atom under the layer alone. Atoms count as bonded within 1.22 times the sum of their covalent radii plus 0.1 Å, and hollows of different stacking aren't told apart. Wavenumbers are with the slab held still, so by the reduced mass the stretch of a bond to one of its atoms is too low, by up to about half where that atom is much the lighter. The layer is held still too, so the stretch of a heavy atom's bond to one of its light atoms can be several times too low. The layer's copies are spectators, and whatever the equation names is added to them. Every structure has that same count, which stay whole on the slab but are arranged anew, and its energy is taken against the layer alone, as its own search arranged it, which needn't be the lowest way. What is added can squeeze the spectators into the rest of a small cell, which can cost more than on a wide face at this coverage. Only a metal atom that is added, bare or in a complex, may bond to spectators, and not if one of its ligands is their like. Any other bond to one counts as another species, and so as another step. Whether such a layer would form, or last at a process's temperature, isn't tested here. Each reactant and product is at its lowest found, in a cell of its own with the whole layer. But MoCp(CO)2(NO)* was sought by landing the free molecule, so a lower form may lie behind a barrier. A path may pass through such a form, and the values still count from the given one.", "the_layer_alone_in_rev-vdW-DF2": {"copies_by_their_bonds": {"C to 1 Mo; C to 2 Mo (×4)": 2, "C to 1 Mo (×4); C to 2 Mo": 1}}, "search": "The learned potential PET-MAD began 32 scans, tried tops in 32 further arrangements of the spectators, and refined the lowest. Another search began from a low pose of MoCp(CO)2(NO)* that DFT had relaxed. DFT tried only the lowest few paths, and a lower one may exist. Moves between sites, of the spectators too, are taken to be faster than the step.", "known_errors": ["Against 15 barriers of small molecules on Ru, Rh, Ir and NiAl, derived from measurements (three are those of functionals that match molecular beams, one of them RPBE), the mean absolute error was 0.41 eV (46% of the mean size) in rev-vdW-DF2, 0.50 (55%) in r²SCAN+rVV10, 0.35 (39%) in optB88-vdW and 0.16 (18%) in RPBE. On average rev-vdW-DF2 put the 7 from the gas 0.56 eV (77%) too low, the 5 splittings on the surface 0.29 eV (31%) too low and the 3 recombinations 0.28 eV (22%) too high. In rev-vdW-DF2, 29 differences between them of over 0.2 eV (0.87 on average) were 58% off, and 86% had the right sign. So rev-vdW-DF2 missed our pass mark (0.2 eV and 25%, with differences under 50% off and 85% right in sign). RPBE met it. Trends between faces are barely tested. No measured case had a halogen, a precursor or a large ligand, or was on Mo or a silicide.", "In all 26 whole reactions that were checked against tabulated enthalpies (of metal halides, carbonyls and RuO₄), all four methods put the way from the gaseous precursor to the film too far uphill, by a mean 1.6 to 1.9 eV a molecule (47% to 57% of the mean size). Their spread doesn't show this error, and how it's shared among the steps is unknown.", "That check is of clean faces. Among spectators only two values were checked, water's binding among O on Ru and CO's barrier to burning among O on Rh (with 0.44 of a layer, against the measured 0.5), and the mean absolute error was 0.18 eV (20% of the mean size) in rev-vdW-DF2, 0.33 (37%) in r²SCAN+rVV10, 0.18 (21%) in optB88-vdW and 0.27 (30%) in RPBE. These are too few for a pass.", "A lower arrangement may exist. A fragment that is no step's reactant has seldom had such a start.", "Of 161 random states and tops on covered faces, a search twice as long from another seed found one lower by over 0.1 eV for 29 (18%), by 1.12 eV at most, and only a higher one for 25. It found one for 1 of the 2 that had none.", "In 14 random cases with no spin in the narrower cells, VASP's r²SCAN+rVV10 gave the saddles' heights over their two ends within 0.008 eV of this program's on average (1.0% of their mean size), and 0.04 eV at worst."], "outcome": "The top is a saddle that was converged on DFT's forces, with a negative curvature along its mode. DFT relaxations from its two sides gave the structures before and after it. Those could stop at 0.05 eV/Å, so either may be a shelf and no true minimum.", "top_above_the_reactants_eV": {"covered": {"rev-vdW-DF2": 1.53, "r²SCAN+rVV10": 1.61, "optB88-vdW": 1.7, "RPBE": 2.12, "range": "0.59 eV, 34% of their mean size (0.17 eV without RPBE)"}}, "top_above_the_free_molecule_eV": {"covered": {"rev-vdW-DF2": -4.09, "r²SCAN+rVV10": -4.76, "optB88-vdW": -3.7, "RPBE": -0.04, "signs": "agree"}}, "entrance": "PET-MAD pressed the molecule through the layer onto the slab and lifted it off in several ways, and DFT relaxed only the highest point of the lowest one or two, with the height of its centre held and springs that keep its bonds from stretching far, which can raise it. A point whose layer then moved by over 0.8 Å is passed over, so the easiest way in may be lower. It lay 4.5 Å from the slab, and at -0.29 eV against the free molecule in rev-vdW-DF2. So no clear barrier over the gas was seen, but the potential may hide one further in. The layer moved by up to 0.5 Å in that relaxation, so a point further in may lie higher.", "rates": {"about": "By transition-state theory, at kT/h over the highest in free energy of the top and the two sides, with no tunnelling, diffusion or count of equivalent paths. Where two fragments meet, a constant is per site, and is to be multiplied by both coverages. The adsorbate's atoms vibrate harmonically on a rigid slab, with imaginary modes and those under 50 cm⁻¹ raised to that, which understates the entropy of what is loosely bound. They leave out the layer's own vibrations and the entropy of its arrangements. The products apart have no energy here, so no rise to them is counted.", "°C": [200, 300, 400], "forward": {"rev-vdW-DF2_zero_point_change_to_the_top_eV": -0.11, "rev-vdW-DF2_prefactor_over_the_top_at_300_°C_per_s": "1.4e+13", "log10_rate_constant_per_s": {"rev-vdW-DF2": [-2.1, 0.7, 2.6], "r²SCAN+rVV10": [-2.9, 0.0, 2.0], "optB88-vdW": [-3.9, -0.8, 1.3], "RPBE": [-8.4, -4.5, -1.8], "range": [6.3, 5.2, 4.4], "range_without_RPBE": [1.8, 1.5, 1.3]}}, "from_the_gas": {"about": "Of an ideal gas that is trapped at every collision, and then either leaves or takes this step, on 15 sites a nm². It assumes a free way to where the path begins, which may be a ready hole in the layer, so the real chance may be orders of magnitude lower.", "collisions_per_site_and_s_at_10_Pa": [5100.0, 4700.0, 4300.0], "log10_chance_per_collision_if_the_way_in_is_free": {"rev-vdW-DF2": [0.0, 0.0, 0.0], "r²SCAN+rVV10": [0.0, 0.0, 0.0], "optB88-vdW": [0.0, 0.0, 0.0], "RPBE": [-5.9, -6.2, -6.4], "range": [5.9, 6.2, 6.4], "range_without_RPBE": [0.0, 0.0, 0.0]}}}, "in_rev-vdW-DF2": {"apart": {"MoCp(CO)2(NO)*": "Mo to 5 Mo; C to 3 Mo; O to 2 Mo (×3); C to 4 Mo; N to 3 Mo"}, "along_the_path": {"before": {"eV_against_the_top_on_the_structures_mesh": -0.2, "parting_Mo1–C4_Å": 2.37, "bonded": "Mo to 6 Mo; C to 2 Mo; C to 1 Mo; C to 4 Mo; O to 3 Mo; C to 3 Mo; O to 1 Mo; N to 2 Mo; O to 2 Mo"}, "top": {"eV_against_the_top_on_the_structures_mesh": 0.0, "parting_Mo1–C4_Å": 2.76, "bonded": "Mo to 6 Mo; C to 1 Mo (×2); C to 4 Mo; O to 3 Mo; C to 3 Mo; O to 1 Mo; N to 2 Mo; O to 2 Mo"}, "after": {"eV_against_the_top_on_the_structures_mesh": -0.91, "parting_Mo1–C4_Å": 4.54, "bonded": "Mo to 6 Mo; C to 1 Mo (×4); C to 2 Mo; C to 4 Mo; O to 3 Mo; C to 3 Mo; O to 1 Mo; N to 2 Mo; O to 2 Mo"}}, "at_the_top": {"bonds_to_the_slab_Å": {"Mo1–Mo(s)": [2.61, 2.63, 2.92, 2.93, 3.0, 3.06], "C6–Mo(s)": [2.44], "C8–Mo(s)": [2.49], "C12–Mo(s)": [2.13, 2.25, 2.27, 2.33], "O13–Mo(s)": [2.2, 2.21, 2.32], "C14–Mo(s)": [2.32, 2.34, 2.39], "O15–Mo(s)": [2.15], "N16–Mo(s)": [2.12, 2.15], "O17–Mo(s)": [2.09, 2.13]}, "own_bonds_Å": {"C2–C4": 1.42, "C4–C6": 1.44, "C6–C8": 1.46, "C2–C10": 1.4, "C8–C10": 1.45, "Mo1–C12": 2.12, "C12–O13": 1.41, "Mo1–C14": 2.03, "C14–O15": 1.3, "Mo1–N16": 2.05, "N16–O17": 1.48}, "bader_charge_e": -3.73, "bader_charges_e": {"Mo1": 0.96, "C2": -0.01, "C4": -0.13, "C6": -0.18, "C8": -0.25, "C10": -0.1, "C12": -0.44, "O13": -1.07, "C14": -0.05, "O15": -1.11, "N16": -0.76, "O17": -0.73}, "work_function_eV": {"the_layer_alone": 3.62, "with_it": 3.83}, "wavenumbers_cm-1": "47i 70 98 113 147 155 161 182 205 210 236 238 279 297 332 345 369 382 390 443 452 468 507 511 573 583 619 642 671 696 725 806 810 841 862 956 984 1035 1046 1076 1229 1229 1281 1317 1388 1407 3040 3059 3068 3097 3126", "to_the_nearest_spectators_Å": ["H7–H(l) 1.91", "O13–H(l) 2.34", "Mo1–H(l) 3.10"], "structure_Å": "Mo1 0.00 0.00 0.60; C2 -2.12 -1.75 2.92; H3 -2.86 -1.03 3.24; C4 -0.73 -1.49 2.80; H5 -0.20 -0.64 3.25; C6 -0.09 -2.69 2.32; H7 0.96 -2.91 2.51; C8 -1.13 -3.69 2.12; H9 -0.94 -4.76 2.22; C10 -2.38 -3.06 2.52; H11 -3.35 -3.57 2.58; C12 -1.57 -1.28 -0.01; O13 -2.94 -1.07 0.24; C14 -1.19 1.61 0.94; O15 -1.86 2.43 1.70; N16 2.05 0.08 0.65; O17 3.13 -0.69 1.31; Mo(s) -0.29 -0.91 -1.83; Mo(s) 2.14 0.50 -1.45; Mo(s) -2.38 0.71 -0.93; Mo(s) 0.05 2.10 -0.98; Mo(s) -0.26 -2.96 -0.10; Mo(s) 2.12 -1.88 -0.14; Mo(s) -2.70 -2.31 -1.70; Mo(s) -4.81 -0.60 -0.83; Mo(s) -1.88 3.53 -0.15; Mo(s) 4.63 -0.36 -0.11; H(l) 1.42 -4.69 2.01; H(l) -4.31 -0.02 1.82; H(l) 1.74 2.35 1.61"}}, "notes": ["The clean face's top is no saddle."], "doubts": ["Some of these results are doubtful; see the notes after them."], "notes_on_the_results": {"doubts": ["In rev-vdW-DF2 3 of 4 starts of MoCp(CO)2(NO)* didn't stay as they were. The lowest of those became MoCpN(CO)2* + O*, 2.95 eV below the given state, which may be short-lived.", "On PET-MAD 11 of 64 starts of MoCp(CO)2(NO)* on the clean face broke up, so it may split as it lands. Its state is only the lowest that stayed whole."]}, "run_times": ["a search for a fragment's layers with the learned potential PET-MAD (189 atoms): 6,942 s on 16 vCPUs (AMD EPYC).", "anneals by molecular dynamics, and relaxations with a learned potential, and not DFT (129 atoms): 123 s on one shared H100.", "relaxations with a learned potential, and not DFT (129 atoms): 3 s on one shared H100.", "rev-vdW-DF2 relaxation of a slab in our DFT code, 4 runs (129 atoms): 356 to 793 s each on 16 vCPUs (AMD EPYC).", "rev-vdW-DF2 single point on a slab in our DFT code, with a search for lower electronic states, 4 runs (129 to 146 atoms): 120 to 771 s each on 16 vCPUs (AMD EPYC, Intel Xeon).", "a search for a fragment's poses with the learned potential PET-MAD (116 atoms): 891 s on 16 vCPUs (AMD EPYC).", "a search for a step's saddles with the learned potential PET-MAD, 3 runs (116 to 146 atoms): 3,583 to 4,855 s each on 16 vCPUs (AMD EPYC).", "a search for a fragment's poses among spectators with the learned potential PET-MAD (146 atoms): 1,947 s on 16 vCPUs (AMD EPYC).", "rev-vdW-DF2 search for a saddle and its ends in our DFT code, with the learned potential PET-MAD choosing the steps, 2 runs (146 atoms): 2,321 to 2,750 s each on 16 vCPUs (AMD EPYC).", "r²SCAN+rVV10 single point on a slab in our DFT code, with a search for lower electronic states, 2 runs (129 to 146 atoms): 318 to 578 s each on 16 vCPUs (AMD EPYC).", "optB88-vdW single point on a slab in our DFT code, with a search for lower electronic states, 2 runs (129 to 146 atoms): 64 to 98 s each on 16 vCPUs (AMD EPYC).", "RPBE single point on a slab in our DFT code, with a search for lower electronic states, 2 runs (129 to 146 atoms): 68 to 90 s each on 16 vCPUs (AMD EPYC, Intel Xeon).", "rev-vdW-DF2 relaxation of a held top in our DFT code, with the learned potential PET-MAD choosing the steps (146 atoms): 275 s on 16 vCPUs (Intel Xeon).", "rev-vdW-DF2 force constants of an adsorbate by finite differences in our DFT code, 3 runs (146 atoms): 1,007 to 1,642 s each on 16 vCPUs (AMD EPYC)."]}